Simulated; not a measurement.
{"formula": "ZrCo2Zn", "space_group": "P4/mmm", "property": "orbital make-up of the electronic states", "method": {"name": "r²SCAN, with Löwdin's projections of the states", "program": "our DFT code", "known_error": "In our tests on 61 crystals, our DFT code and VASP agreed within 0.05 eV on a centre and 1 point on a share nine times in ten, but another choice of orbitals often changes a share by 10 to 60% of itself, and typically moves a centre by 0.1 eV, or by 0.3 for an early metal's d and 0.7 for a metal's p."}, "notes": ["Our DFT code projects the states on free atoms' orbitals, made orthogonal by Löwdin's method, and our own script averages over energy, so counts and shares are approximate.", "A shell's centre is the mean energy of the middle 80% of its filled states, over all its element's atoms, and its marks are the means around their 10% and 90% points. Its count includes its share of the bonds, so a formally empty shell has one too.", "In our tests against measurement (in arXiv:1505.05245 and arXiv:2007.11150), r²SCAN put the d states of Zn and Cd 1.6 to 3.2 eV too high.", "Energies are from the Fermi level, and states are counted down to −12 eV, or −17 for Zr 4d and Zn 3d. A shell may have gaps between its marks, so its centre is a mean and needn't be a level. Weight in a distant band can pull a mark far out, and the centre too.", "Densities of states are of both spins, and are converged to about 5%, except beside narrow peaks and in dips. Those at the Fermi level are averaged over about 0.1 eV, so beside a steep edge they take in its tail.", "The rest of the states lies in shells that aren't named, such as most elements' outer s, or in no orbital, as between the atoms. Most metals' empty p shells aren't projected on, so their neighbours' counts and shares take in part of that weight.", "The remaining notes are on the crystal's structure and ground state.", "r²SCAN puts the magnetic metals Cr, Fe and Co too low in energy beside many of their compounds, so one that has been made can seem unstable, most of all where that element is among its competing phases.", "r²SCAN can give a metal moments that are too large, or that the real one lacks, and can choose the wrong order."], "caution": "The crystal's structure or ground state is in some doubt; see the notes after the results.", "values": {"filled_shells": {"Zr 4d": {"electrons_per_atom": 3.5, "centre_eV": -2.68, "lower_mark_eV": -5.1, "upper_mark_eV": -0.9}, "Co 3d": {"electrons_per_atom": 7.9, "centre_eV": -2.07, "lower_mark_eV": -3.6, "upper_mark_eV": -0.8}, "Zn 3d": {"electrons_per_atom": 9.9, "centre_eV": -7.21, "lower_mark_eV": -7.4, "upper_mark_eV": -6.9}}, "states_at_the_fermi_level_per_eV_per_atom": 0.081, "mean_states_per_eV_per_atom_in_ranges_from_the_fermi_level": {"−1.5 to 0 eV": 1.06, "−0.3 to 0 eV": 0.19, "0 to 0.3 eV": 0.25, "0 to 1.5 eV": 0.66}, "shares_at_the_fermi_level_percent": {"Co 3d": 51, "Zr 4d": 26, "Zn 3d": 1, "the rest": 22}, "states_at_the_fermi_level_per_eV_per_atom_of_its_element": {"Zr 4d": 0.085, "Co 3d": 0.082, "Zn 3d": 0.004}}, "structure": {"cell": {"a": 4.121, "c": 3.248}, "sites": [["Zr", "1a", 0, 0, 0], ["Co", "2e", 0, 0.5, 0.5], ["Zn", "1c", 0.5, 0.5, 0]], "relaxed_in": "r²SCAN", "starting_structure": "a calculated one from the Open Quantum Materials Database"}, "ground_state": {"method": "r²SCAN", "program": "our DFT code", "energy_above_hull_meV_per_atom": 126, "magnetic_order": "antiferromagnetic"}, "notes_on_the_results": {"notes": ["Within 1.5 eV of the Fermi level the density of states, per eV and atom and averaged over about 0.1 eV, is highest (1.87) at the lower end of that range. Within 1.5 eV of the Fermi level it is lowest (0.078) at −0.05 eV.", "The remaining notes are on the crystal's structure and ground state.", "Another structure of this formula, one from the Materials Project in space group Fm-3m, lies 92 meV per atom below the crystal."]}, "run_times": {"this_property": ["Our DFT code, r²SCAN single point with density of states (8 atoms, 486 k-points, 2,560-point k-mesh for the density of states, spin-polarised): 30 s on 16 vCPUs (Intel Xeon)."]}}